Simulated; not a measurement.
{"formula": "Y3RuIn3Si2", "space_group": "P-62m", "property": "relaxed structure and formation energy", "method": {"name": "r²SCAN", "program": "dft", "known_error": "On alloys and other crystals with few anions or none in our tests, it missed measured formation enthalpies by 0.05 eV per atom and volumes by 1.5% on average. Its competing phases and elements may have used any of our builds. Put on one zero, their energies agreed within 0.13 meV per atom in nine of ten, but about one magnetic run in fifty ended in another state."}, "notes": ["A learned potential took the relaxation's first steps, and DFT finished it. No distortion of lower symmetry was looked for, except any that an order of spins or orbitals brings, so the crystal may be unstable against one.", "The hull is built from a list of measured and predicted phases of these elements, in the same method. Most of those were relaxed by a learned potential and then loosely by DFT, which in a few left the potential's cell as it was.", "In our tests the cohesive energies of 22 transition metals missed by 0.4 eV per atom on average, and a compound carries its elements' errors in proportion.", "The states at the Fermi level are averaged over about 0.1 eV.", "Our list of phases has no other structure of this formula, so none was compared."], "values": {"formation_energy_eV_per_atom": -0.666, "energy_above_hull_meV_per_atom": 99, "cohesive_energy_eV_per_atom": 4.58, "band_gap_eV": 0.0, "states_at_fermi_level_per_eV_per_atom": 0.32, "unenhanced_sommerfeld_coefficient_mJ_per_K2_per_mol_of_atoms": 0.76, "density_g_per_cm3": 6.53, "volume_Å3_per_atom": 21.7, "magnetic_order": "none", "dimensions_of_bonding": 3, "is_polar": false, "nearest_neighbours_Å": {"In–Si": 2.79, "Ru–In": 2.79, "Y–Ru": 2.95}, "neighbours": {"Y": "1 Ru at 2.95 Å, 4 Si at 3.07 Å and 6 In (2 at 3.31 and 4 at 3.36 Å)", "Ru": "6 In at 2.79 Å and 3 Y at 2.95 Å", "In": "2 Ru at 2.79 Å, 2 Si at 2.79 Å, 2 In at 3.06 Å and 6 Y (2 at 3.31 and 4 at 3.36 Å)", "Si": "3 In at 2.79 Å and 6 Y at 3.07 Å"}, "shortest_distances_of_other_pairs_Å": {"Y–Y": 3.79}, "lowest_mixture_of_other_formulas": [{"formula": "Y3In5", "space_group": "Pnma", "share_of_atoms": 0.333, "formation_energy_eV_per_atom": -0.621, "structure_is_from": "the Materials Project"}, {"formula": "YRu2Si2", "space_group": "I4/mmm", "share_of_atoms": 0.278, "formation_energy_eV_per_atom": -0.97, "structure_is_from": "the Materials Project"}, {"formula": "YSi", "space_group": "Cmcm", "share_of_atoms": 0.222, "formation_energy_eV_per_atom": -0.9, "structure_is_from": "the Materials Project"}, {"formula": "YIn3", "space_group": "Pm-3m", "share_of_atoms": 0.167, "formation_energy_eV_per_atom": -0.528, "structure_is_from": "the Materials Project"}], "energy_above_that_mixture_meV_per_atom": 99}, "structure": {"cell": {"a": 7.229, "c": 4.316}, "sites": [["Y", "3f", 0.4087, 0, 0], ["Ru", "1a", 0, 0, 0], ["In", "3g", 0.756, 0, 0.5], ["Si", "2d", "1/3", "2/3", 0.5]], "relaxed_in": "r²SCAN", "before_relaxation": {"source": "a calculated one from the Alexandria database", "space_group": "P-62m", "cell": {"a": 7.256, "c": 4.316}, "sites": [["Y", "3f", 0.4105, 0, 0], ["Ru", "1a", 0, 0, 0], ["In", "3g", 0.7543, 0, 0.5], ["Si", "2d", "1/3", "2/3", 0.5]]}}, "notes_on_the_results": {"notes": ["The formation energy is relative to hcp Y (ferromagnetic in r²SCAN, unlike the real metal; the moments lower that metal by about 40 meV per Y atom), hcp Ru, tetragonal In and diamond Si.", "No lower state came from starting with parallel or opposed spins."]}, "run_times": {"relaxation_and_ground_state": ["The learned potential PET-MAD, first guess at the structure, which DFT may not use (9 atoms): 17 s on 4 vCPUs (Intel Xeon).", "r²SCAN single point, 8 runs: from 10 s (9 atoms, 200 k-points, light settings) to 41 s (18 atoms, 100 k-points, spin-polarised, light settings) on 4 vCPUs (Intel Xeon), summing to 2.9 min.", "r²SCAN single point, 2 runs (18 atoms, 144 k-points, spin-polarised, light settings): 13 to 45 s each on 16 vCPUs.", "r²SCAN relaxation (9 atoms, 243 k-points, 5 steps): 39 s on 4 vCPUs (Intel Xeon).", "r²SCAN single point with band energies (9 atoms, 324 k-points, bands at 116 k-points): 7 s on 16 vCPUs (AMD EPYC).", "Together these used 33 vCPU-minutes."]}}